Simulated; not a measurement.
{"material": "amorphous In₇₆Zn₂₄ oxide", "nominal_atomic_percent": {"In": 31.93, "O": 57.98, "Zn": 10.08}, "how_its_cells_were_made": "The learned potential PET-MAD-S 1.6 cooled 6 melts of about 100 atoms (starting temperature 3200 to 3700 K) at 70 to 80 K/ps, with its pressure corrected to DFT's, to 45% of their starting temperature, and then to 300 K in a few ps. VASP, in r²SCAN+rVV10 without spin, then relaxed each glass's atoms and volume at 0 K. Springs kept the hot anions from pairing. So fast a quench leaves more disorder than a real glass has, and the composition may really crystallise or unmix.", "cell": "Number 4 of 6. One cell's values scatter about the glass's.", "atoms_in_the_cell": {"In": 32, "O": 58, "Zn": 10}, "structure": {"method": "A learned potential's quench, last relaxed in r²SCAN+rVV10 by our DFT code.", "cubic_cell_side_angstrom": 10.9, "positions_angstrom": {"In": [[4.66, 7.27, 2.54], [8.67, 8.49, 6.67], [2.39, 5.53, 5.48], [5.91, 6.26, 6.38], [0.73, 4.51, 9.33], [7.56, 3.54, 5.42], [9.29, 0.91, 4.95], [4.36, 5.01, 0.16], [3.31, 6.44, 8.34], [6.07, 8.28, 9.1], [3.53, 8.88, 6.06], [0.3, 8.0, 4.52], [1.23, 2.87, 6.63], [7.65, 4.9, 1.21], [9.47, 1.84, 1.81], [8.93, 10.3, 9.86], [6.52, 1.64, 2.55], [6.27, 9.6, 4.48], [6.96, 0.49, 7.43], [8.04, 6.86, 3.94], [4.39, 1.49, 5.25], [0.7, 8.82, 7.84], [3.68, 0.33, 8.33], [7.41, 4.96, 8.87], [8.09, 9.1, 1.58], [10.37, 4.45, 3.78], [4.57, 3.48, 8.12], [3.34, 10.29, 2.99], [10.78, 7.13, 1.42], [2.18, 4.85, 2.4], [0.42, 10.22, 1.93], [3.02, 8.26, 10.81]], "O": [[9.39, 4.46, 8.5], [1.3, 8.62, 1.02], [5.68, 2.82, 4.29], [8.11, 1.29, 9.29], [8.38, 2.47, 3.7], [9.05, 5.66, 2.52], [5.81, 3.94, 9.9], [7.71, 2.85, 1.03], [0.11, 1.35, 6.0], [10.0, 7.37, 8.0], [8.22, 1.94, 6.61], [7.17, 6.83, 7.97], [6.72, 5.35, 4.61], [1.1, 4.94, 7.22], [4.25, 9.1, 1.46], [9.56, 4.2, 5.61], [1.53, 9.52, 3.82], [6.96, 9.49, 10.74], [3.28, 2.27, 6.94], [7.89, 10.41, 5.51], [2.99, 4.55, 9.38], [3.11, 6.43, 1.23], [1.93, 7.71, 9.1], [2.62, 0.96, 4.43], [4.38, 9.64, 9.58], [7.84, 6.14, 10.54], [1.9, 7.48, 5.99], [6.73, 8.1, 2.8], [4.69, 7.77, 7.33], [9.59, 6.9, 5.33], [9.48, 8.47, 0.11], [10.71, 10.38, 8.83], [10.31, 0.53, 0.4], [5.32, 1.33, 0.77], [4.02, 5.2, 6.78], [2.18, 0.66, 1.78], [5.07, 10.69, 6.36], [10.56, 9.4, 6.02], [3.71, 5.69, 3.81], [7.64, 9.56, 8.18], [4.33, 8.65, 4.19], [4.67, 6.87, 9.97], [6.43, 4.18, 7.15], [10.61, 0.77, 3.29], [7.99, 0.17, 2.23], [0.38, 2.55, 8.67], [6.98, 7.9, 5.5], [10.88, 5.76, 10.76], [0.29, 3.32, 2.21], [5.44, 1.53, 8.53], [3.44, 3.54, 1.45], [2.62, 1.21, 9.85], [9.83, 8.51, 2.82], [2.3, 10.17, 7.09], [5.73, 5.41, 1.85], [1.56, 3.82, 4.59], [5.25, 0.27, 3.55], [0.75, 6.18, 3.23]], "Zn": [[1.41, 1.94, 3.21], [6.55, 2.05, 10.27], [9.47, 6.9, 9.78], [5.29, 10.37, 0.3], [3.32, 1.78, 0.63], [9.34, 2.46, 8.21], [0.74, 0.89, 9.77], [1.19, 10.77, 5.43], [5.21, 4.51, 3.55], [10.05, 5.62, 6.91]]}}, "density": {"method": "The volume that VASP's r²SCAN+rVV10 gave after the learned potential's quench.", "known_error": "It was 4% from the measured density (root mean square) in 45 oxide glasses and dense films.", "g_per_cm3": 6.74}, "thermal_conductivity": {"method": "Calculated by the harmonic theory of Allen and Feldman, in r²SCAN+rVV10 without spin, by our plane-wave PAW DFT code. That relaxed the cell's atoms again at its volume, to 0.003 eV/Å, and found its force constants by perturbation theory, at 500 eV and Γ. They were interpolated to 4×4×4 wavevectors, with the long-ranged forces of the Born charges. A mode's diffusivity sums its couplings to the others by the heat flux, and we gave that sum's delta function a Gaussian's standard deviation of 0.97 meV, which is four spacings of the lower half of the modes. The modes have Bose–Einstein statistics, and the structure is frozen at every temperature. Anharmonicity, the long free paths of sound waves, any electrons' heat and a film's interfaces are left out.", "known_error": "It usually reads low, and it failed its check on films. For about 55 bulk oxide glasses at room temperature, it gave a median 0.8 of the measured value, and 0.65 to 1.1 for eight in ten. About a quarter of those were measured as diffusivities, which we multiplied by our own heat capacities. For 19 oxide and nitride films the median was 0.8 too, but that range was 0.5 to 1.6, and it predicted the changes between one laboratory's films no better than assuming none. In–Zn and In–Ga–Zn oxides read 0.45 to 0.75, and no oxide of Hf or Zr could be checked. Other temperatures are nearly unchecked, and the cold values can be much lower still, as Si₃N₄'s was at 100 K.", "at_300_k_w_per_m_k": 0.84, "along_x_y_and_z_at_300_k_w_per_m_k": [0.838, 0.847, 0.834], "by_temperature_w_per_m_k": {"100 K": 0.477, "150 K": 0.626, "200 K": 0.727, "250 K": 0.794, "300 K": 0.84, "400 K": 0.893, "500 K": 0.922, "600 K": 0.938}}, "dielectric_response": {"method": "Perturbation theory in r²SCAN+rVV10 by our DFT code, on a shifted 2×2×2 mesh, with the ions' part from the harmonic modes at Γ. One soft mode can dominate that part in a cell.", "known_error": "These weren't themselves checked against measurements. In 356 oxide cells both constants were a median 2% above those of a method in VASP, whose static constant erred by about 25% against measured oxides. That one was 1.6 to 1.8 times too high for five of nine films with much La or Zr, and only 0.4 to 0.6 of the four highest measured constants, those of Nb₂O₅, SrTa₂O₆, LaLuO₃ and a bismuth borate.", "electronic_dielectric_constant": 4.6, "static_dielectric_constant": 15.9, "mean_born_charges_e": {"In": 3.24, "O": -2.16, "Zn": 2.18}}, "run_times": ["r²SCAN+rVV10 relaxation, perturbation theory with a field and Allen–Feldman sums in our DFT code (100 atoms): 694 s on 16 vCPUs (AMD EPYC)."]}